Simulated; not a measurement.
{"formula": "TiCoNiGe", "space_group": "F-43m", "property": "plasma frequency and Fermi velocity", "method": {"name": "r²SCAN", "program": "The DFT code and BoltzTraP2 26.3.1", "known_error": "In our tests on 28 metals, its plasma frequencies missed the measured ones by 13% in the median and were mostly too high, most of all in the magnets Fe and FeSn, at 1.7 and 2.6 times the measured."}, "notes": ["BoltzTraP2 interpolated the bands from 4336 irreducible k-points. The sums over the Fermi surface are at 300 K, without spin–orbit coupling, averaged over magnetic domains. The plasma frequency is Drude's, unscreened. All electrons are taken to have one mean free path λ, which isn't calculated. Correlations that make electrons heavier are left out.", "These are the figures of the magnetic order that is given, and can change much with that order.", "The remaining notes are on the crystal's structure and ground state.", "r²SCAN puts the magnetic metals Cr, Fe and Co too low in energy beside many of their compounds, so one that has been made can seem unstable, most of all where that element is among its competing phases.", "r²SCAN can give a metal moments that are too large, or that the real one lacks, and can choose the wrong order."], "caution": "The crystal's structure or ground state is in some doubt; see the notes after the results.", "structure": {"cell": {"a": 5.832}, "sites": [["Ti", "4a", 0, 0, 0], ["Co", "4c", 0.25, 0.25, 0.25], ["Ni", "4d", 0.75, 0.75, 0.75], ["Ge", "4b", 0.5, 0.5, 0.5]], "relaxed_in": "r²SCAN", "starting_structure": "a calculated one from the Open Quantum Materials Database"}, "values": {"plasma_frequency_eV": 1.22, "rms_fermi_velocity_1e5_m_per_s": 1.3, "resistivity_times_mean_free_path_1e-16_ohm_m2": 53.8}, "ground_state": {"method": "r²SCAN", "program": "dft", "energy_above_hull_meV_per_atom": 119, "magnetic_order": "antiferromagnetic"}, "notes_on_the_results": {"notes": ["On their own k-mesh, these sums have 0.41 states per eV and atom at the Fermi level.", "The remaining notes are on the crystal's structure and ground state.", "In its magnetic order, a distortion strains the crystal by up to 0.6% and shifts atoms by up to 0.03 Å, which is averaged out in the structure that is given."]}, "run_times": {"this_property": ["r²SCAN single point with band energies, 15 runs (8 atoms, 864 k-points, spin-polarised): from 14 s (bands at 98 k-points) to 46 s (bands at 723 k-points) on 16 vCPUs, summing to 7.0 min.", "BoltzTraP2, band interpolation and Boltzmann transport, 4 runs (8 atoms, 6 bands): from 4 s (213 irreducible k-points) to 17 s (1,513 irreducible k-points) on 4 vCPUs (AMD EPYC), summing to 33 s.", "BoltzTraP2, band interpolation and Boltzmann transport (8 atoms, 6 bands, 4,336 irreducible k-points): 72 s on 32 vCPUs (AMD EPYC).", "Together these used 2.6 vCPU-hours."]}}